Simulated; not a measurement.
{"formula": "MgRuGe", "space_group": "I4mm", "property": "Mössbauer parameters", "of": {"nucleus": "99Ru"}, "method": {"name": "r²SCAN", "program": "dft", "known_error": "In our tests its isomer shifts missed 11 measured ones by 0.06 mm/s on average, of a range of 1.9."}, "notes": ["The parameters are for atoms at rest. Velocities are for the γ ray of 89.4 keV. The coupling is eQVzz, for the excited level's tabulated quadrupole moment Q of +231 mb (Stone, IAEA, INDC(NDS)-0833, 2021).", "The isomer shift is against Ru metal, from the density at the nucleus by a straight line that is fitted to the measured shifts of 11 sites. Four of those are complex ions, which we calculated in salts of our own choice. We haven't compared this nucleus's calculated couplings with measured ones."], "structure": {"cell": {"a": 3.166, "c": 9.089}, "sites": [["Mg", "2a", 0, 0, 0], ["Ru", "2a", 0, 0, 0.317], ["Ge", "2a", 0, 0, 0.6893]], "relaxed_in": "r²SCAN", "starting_structure": "a calculated one from the Alexandria database"}, "values": {"sites": {"Ru": {"isomer_shift_mm_per_s": -0.53, "quadrupole_coupling_mm_per_s": -0.31, "Vzz_1e21_V_per_m2": -4.01, "asymmetry": 0, "Vzz_axis": "along c"}}}, "ground_state": {"method": "r²SCAN", "program": "dft", "energy_above_hull_meV_per_atom": 44, "magnetic_order": "none"}, "notes_on_the_results": {"notes": ["By Löwdin's projections, Ru's d orbitals hold 7.73 electrons, and dxy + dx²−y² − (dxz + dyz)/2 − dz² is −0.32, with z along the axis of Vzz. These counts move charge from anions to cations, so they compare only between sites with like neighbours, and to about 0.03 electron. A positive imbalance makes Vzz more positive, but uneven p orbitals, which aren't counted, often outweigh it.", "The remaining notes are on the crystal's structure and ground state.", "The crystal lies 44 meV per atom above another structure of this formula, one from OQMD in space group P4/nmm."]}, "run_times": {"this_property": ["r²SCAN single point with electric field gradients (3 atoms, 23,328 k-points): 27 s on 16 vCPUs (Intel Xeon).", "r²SCAN single point with electric field gradients (3 atoms, 9,000 k-points): 37 s on 4 vCPUs (Intel Xeon).", "r²SCAN single point (3 atoms, 4,608 k-points): 44 s on 4 vCPUs (Intel Xeon).", "Together these used 13 vCPU-minutes."]}}